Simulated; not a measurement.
{"material": "Al0.75Sc0.25N with B on 8.33% of the cation sites, as a (0001) film at -3% biaxial strain", "series": ["Wurtzites with 4 B on cation sites, in a cell of 48 formula units, as a film at -3% strain: the host changes", "Al0.75Sc0.25N with 4 B on cation sites, in a cell of 48 formula units, as a film: the strain changes", "Al0.75Sc0.25N with 4 X on cation sites, in a cell of 48 formula units, as a film at -3% strain: the element X changes", "Al0.75Sc0.25N with n B on cation sites, in a cell of 48 formula units, as a film at -3% strain: the number n changes"], "method": "Plane-wave PAW DFT in our DFT code, with static nuclei, in a neutral periodic cell of 48 formula units, Al32Sc12B4N48. Structures were searched with the learned potential PET-MAD, which also proposed the steps, and relaxed on r²SCAN+rVV10's forces at the k-point (¼, ¼, ¼). Values in r²SCAN, PBEsol and LDA are each relaxed again in that functional, on its own lattice, and HSE06's are single points on the r²SCAN+rVV10 structures. Energies, gaps and charges are taken on four k-points that include Γ, after a search for lower electronic states, which also tries spin in the main method, and in the others if the gap is narrow. A gap is between the last filled and the first empty level there, a defect's included. The smooth cutoff is centred at 570 eV, or 510 eV in HSE06. The film is a bulk cell with no surfaces, whose plane is held at this strain from the same composition's stress-free wurtzite phase (positive is tensile). Its height is free. The cations are in one fixed quasi-random arrangement. Coordinations are Hoppe's effective ones, with their weighted bond lengths. The dopants' and vacancies' sites aren't searched again in the reversed state, so it can differ in energy. Uniform reversal is a climbing elastic band on which the columns of atoms along c are held in step. The atoms are otherwise free. A barrier is its top over the starting state. That top wasn't tested for a second unstable direction, so a lower way may lie beside it. The polarisation is half the charge that a reversal moves along c, by Berry phases. Those phases, and the images' and the reversed state's energies, are at (¼, ¼, ¼). The steepest slope is the field along c at which the band's own path would run downhill throughout. Nothing is relaxed in a field, so it only estimates the intrinsic coercive field. Real films switch by nuclei and moving walls, at lower fields. The free path holds no atoms, and its barrier depends on the cell's size. It was searched with PET-MAD, on which its way between the saddles rests. The other methods have only the saddle that is highest in the main one.", "known_errors": ["The checks against measurements give mean differences, for r²SCAN+rVV10 unless another method is named. Our marks were set beforehand. A value's is in brackets, and changes between compositions or stresses have to be within 50% of their size, with 80% going the right way.", "The polarisation, against the remanent one of AlScN, AlBN, AlYN, AlGdN, GaScN and ZnMgO films: 7% off on 15 values (mark 10%); the changes are 37% off; 6 of 6 go the right way. This met our marks.", "The steepest slope of a uniform reversal's energy against its polarisation, in stress-free cells, against alloy films' coercive fields: 4.0 times as large on 9 values (mark 50%). This missed our marks. In clamped AlScN it's 6 times. Films switch by nuclei and moving walls.", "That slope's relative changes, against those of coercive fields: the changes are 39% off; 12 of 14 go the right way. This met our marks.", "Barriers have no measured values. Other dopants weren't checked, nor the effects of vacancies.", "VASP's r²SCAN+rVV10 differs by 1% on 6 barriers (of 228 meV per formula unit on average).", "In undoped crystals, on 24 barriers (of 409 meV per formula unit on average), the differences from the RPA are 3% for r²SCAN+rVV10, 4% for r²SCAN, 8% for PBEsol, 4% for LDA and 2% for HSE06.", "The free path is searched twice, the second time harder, and the lower sound one is kept. ", "Our DFT code warns that the Berry phases' mesh is coarse, but 2×2×4 k-points changed 7 polarisations by 0.2% at most.", "Another quasi-random arrangement of the dopants changed 12 uniform barriers by 4% on average, and 19 meV per formula unit at most."], "starting_state": {"r²SCAN+rVV10": {"a_A": 3.11, "c_A": 5.095, "c_over_a": 1.638, "mean_u": 0.3736, "least_and_most_buckling_of_a_column_A": [0.42, 0.95], "volume_per_cation_site_A3": 21.33, "by_element": {"Al": {"coordination": 4.0, "bond_A": 1.876, "bader_charge_e": 2.5}, "B": {"coordination": 2.9, "bond_A": 1.5, "bader_charge_e": 2.26}, "Sc": {"coordination": 3.9, "bond_A": 2.047, "bader_charge_e": 1.87}, "N": {"coordination": 3.2, "bond_A": 1.816, "bader_charge_e": -2.32}}, "mean_stress_in_the_plane_GPa": -10.7}, "gap_eV": {"r²SCAN+rVV10": 2.83, "HSE06": 3.63}}, "uniform_reversal": {"by the layered hexagonal structure": {"motion": "Each buckled layer flattens, and buckles the other way.", "barrier_meV_per_formula_unit": {"r²SCAN+rVV10": 344.3, "r²SCAN": 346.6, "PBEsol": 313.7, "LDA": 318.2, "HSE06": 339.9}, "polarisation_uC_per_cm2": {"r²SCAN+rVV10": 137.0, "r²SCAN": 136.9, "PBEsol": 136.3, "LDA": 138.1}, "steepest_slope_as_a_field_there_and_back_MV_per_cm": {"r²SCAN+rVV10": [32.3, 32.8], "r²SCAN": [32.2, 32.8], "PBEsol": [30.2, 31.1], "LDA": [31.3, 32.6]}, "reversed_state's_energy_meV_per_formula_unit": {"r²SCAN+rVV10": -7.2, "r²SCAN": -3.5, "PBEsol": -14.9, "LDA": -19.1}, "r²SCAN+rVV10": {"anions'_mean_travel_against_the_cations_A": 1.246, "effective_charge_of_an_anion_over_that_travel_e": -2.93, "images": {"charge_switched_uC_per_cm2": [0.0, 2.3, 5.9, 18.7, 46.3, 78.6, 109.5, 140.1, 184.3, 222.3, 251.5, 268.4, 274.1], "energy_meV_per_formula_unit": [0.0, 4.2, 3.8, 32.7, 143.5, 259.9, 324.8, 344.0, 302.8, 188.3, 66.0, 4.2, -7.2], "largest_force_left_eV_per_A": 0.07}}, "top": {"r²SCAN+rVV10": {"a_A": 3.11, "c_A": 4.777, "c_over_a": 1.536, "mean_u": 0.4988, "least_and_most_buckling_of_a_column_A": [-0.02, 0.05], "volume_per_cation_site_A3": 20.0, "by_element": {"Al": {"coordination": 3.3, "bond_A": 1.805, "bader_charge_e": 2.51}, "B": {"coordination": 2.9, "bond_A": 1.466, "bader_charge_e": 2.29}, "Sc": {"coordination": 3.9, "bond_A": 2.015, "bader_charge_e": 1.86}, "N": {"coordination": 2.8, "bond_A": 1.76, "bader_charge_e": -2.33}}, "mean_stress_in_the_plane_GPa": -32.4}, "gap_eV": {"r²SCAN+rVV10": 2.63, "HSE06": 3.44}}}}, "lowest_free_path_found": {"search": "PET-MAD relaxed 10 paths, towards 1 reversed state. The one that was kept, by its r²SCAN+rVV10 top, began as the route by the layered hexagonal structure, taken by single columns. It has 15 high summits in PET-MAD, of which r²SCAN+rVV10 refined 2.", "barrier_meV_per_formula_unit": {"r²SCAN+rVV10": 55.5, "r²SCAN": 55.2, "PBEsol": 45.4, "LDA": 44.4, "HSE06": 49.3}, "PET-MAD": {"deepest_well_on_the_way_under_both_polar_states_meV_per_formula_unit": 8}, "r²SCAN+rVV10": {"barrier_eV_per_cell": 2.66, "barrier_over_the_lowest_uniform_one": 0.16, "columns_at_the_top": {"under a fifth of the way": 8, "on their way": 1, "over four fifths of the way": 15}}, "top": {"r²SCAN+rVV10": {"a_A": 3.11, "c_A": 5.136, "c_over_a": 1.651, "mean_u": 0.5371, "least_and_most_buckling_of_a_column_A": [-0.79, 0.71], "volume_per_cation_site_A3": 21.51, "by_element": {"Al": {"coordination": 3.9, "bond_A": 1.871, "bader_charge_e": 2.5}, "B": {"coordination": 4.0, "bond_A": 1.639, "bader_charge_e": 2.21}, "Sc": {"coordination": 4.0, "bond_A": 2.057, "bader_charge_e": 1.88}, "N": {"coordination": 3.5, "bond_A": 1.856, "bader_charge_e": -2.32}}, "mean_stress_in_the_plane_GPa": -8.5}, "gap_eV": {"r²SCAN+rVV10": 3.48, "HSE06": 4.38}}}, "changes": {"from": "Al0.75Sc0.25N with B on 8.33% of the cation sites, as a (0001) film at 0% biaxial strain", "the barrier to uniform reversal by the layered hexagonal structure, in meV per formula unit": {"r²SCAN+rVV10": 138.3, "PBEsol": 141.1, "LDA": 149.5, "HSE06": 133.5, "methods_agree_on_the_sign": "yes among these, but there is no value in r²SCAN", "note": "The other case's record lists a doubt on this."}, "the barrier on the lowest free path found, in meV per formula unit": {"r²SCAN+rVV10": -0.3, "r²SCAN": -1.0, "PBEsol": -4.6, "LDA": -4.3, "HSE06": -4.7, "methods_agree_on_the_sign": "too close to tell"}, "the polarisation that reverses by the layered hexagonal structure, in μC/cm²": {"r²SCAN+rVV10": 14.8, "r²SCAN": 14.5, "PBEsol": 15.3, "LDA": 16.0, "methods_agree_on_the_sign": "yes"}}, "r²SCAN+rVV10_structure_at_the_top_by_the_layered_hexagonal_structure": {"cell_A": [[9.329, 0.0, 0.0], [0.0, 10.772, 0.0], [0.0, 0.0, 9.554]], "fractional_positions": {"Al": "0.9979 0.0094 0.9831; 0.1545 0.2555 0.9923; 0.9954 0.1666 0.2179; 0.1557 0.4258 0.2146; 0.0002 0.0033 0.4528; 0.1566 0.2515 0.4374; 0.9865 0.1816 0.7131; 0.9846 0.4855 0.9342; 0.1677 0.9231 0.2097; 0.9938 0.4934 0.4972; 0.1523 0.7497 0.4694; 0.9915 0.6586 0.7157; 0.1629 0.9259 0.7312; 0.3338 0.1726 0.2138; 0.5054 0.4077 0.2349; 0.5082 0.2480 0.4833; 0.3269 0.4913 0.9772; 0.5010 0.7228 0.9502; 0.5036 0.9183 0.2203; 0.4986 0.7422 0.4866; 0.5121 0.9055 0.7181; 0.8274 0.2623 0.0000; 0.6674 0.1557 0.2026; 0.6748 0.9982 0.4783; 0.8279 0.2509 0.4320; 0.6799 0.1712 0.7366; 0.8278 0.7343 0.9418; 0.8454 0.9057 0.2313; 0.6802 0.4965 0.4662; 0.8383 0.7477 0.4902; 0.6814 0.6553 0.7002; 0.8472 0.9217 0.7063", "B": "0.1431 0.4050 0.7145; 0.0058 0.6791 0.2183; 0.8418 0.4088 0.7101; 0.6679 0.5048 0.9751", "Sc": "0.1351 0.7488 0.9766; 0.3487 0.0013 0.9632; 0.5079 0.2661 0.9660; 0.3377 0.0001 0.4768; 0.3195 0.1823 0.7214; 0.5122 0.4313 0.7136; 0.3172 0.6612 0.2190; 0.3207 0.4860 0.4648; 0.3113 0.6585 0.7245; 0.6850 0.9826 0.9613; 0.8471 0.4398 0.2205; 0.6706 0.6738 0.2328", "N": "0.9994 0.0038 0.2195; 0.1624 0.2484 0.2155; 0.9929 0.1677 0.4577; 0.1378 0.4122 0.4240; 0.0034 0.0169 0.7183; 0.1388 0.2755 0.7183; 0.9887 0.1754 0.9756; 0.1506 0.4200 0.0015; 0.0231 0.5492 0.2105; 0.1348 0.7589 0.2152; 0.9989 0.6582 0.5128; 0.1568 0.9134 0.4584; 0.9955 0.4709 0.7133; 0.1451 0.7640 0.7299; 0.9785 0.6439 0.9131; 0.1635 0.9318 0.9833; 0.3402 0.0056 0.2200; 0.5050 0.2446 0.2112; 0.3295 0.1873 0.4770; 0.5151 0.4122 0.4880; 0.3398 0.9923 0.7190; 0.5151 0.2521 0.7330; 0.3205 0.1838 0.9584; 0.5217 0.4506 0.9570; 0.3382 0.4776 0.2230; 0.4879 0.7593 0.2224; 0.3231 0.6726 0.4722; 0.5188 0.9065 0.4964; 0.2824 0.4706 0.7156; 0.5101 0.7289 0.7159; 0.3247 0.6571 0.9680; 0.5115 0.8860 0.9433; 0.6757 0.9885 0.2161; 0.8288 0.2471 0.2139; 0.6686 0.1621 0.4642; 0.8418 0.4138 0.4369; 0.6792 0.0030 0.7242; 0.8290 0.2757 0.7203; 0.6784 0.1635 0.9756; 0.8026 0.4293 0.9835; 0.6548 0.4986 0.2494; 0.8689 0.7408 0.2287; 0.6700 0.6664 0.4684; 0.8395 0.9144 0.4663; 0.7229 0.4934 0.6843; 0.8280 0.7576 0.7084; 0.6703 0.6410 0.9683; 0.8646 0.8924 0.9728"}}, "run_times": ["one route's r²SCAN+rVV10 relaxations and elastic bands in our DFT code, with starts and steps from PET-MAD (96 atoms): 2,005 s on 8 vCPUs (Intel Xeon).", "a search for paths with PET-MAD, and its r²SCAN+rVV10 saddles in our DFT code, 2 runs (96 atoms): 2,403 to 5,811 s each on 16 vCPUs (AMD EPYC).", "r²SCAN+rVV10 single points in our DFT code, with a search for lower electronic states and Bader charges (96 atoms): 440 s on 8 vCPUs (Intel Xeon).", "the phases, bands and saddle relaxed again in r²SCAN, in our DFT code, with steps from PET-MAD (96 atoms): 471 s on 8 vCPUs (Intel Xeon).", "r²SCAN single points in our DFT code, with a search for lower electronic states (96 atoms): 239 s on 8 vCPUs (Intel Xeon).", "the phases, bands and saddle relaxed again in PBEsol, in our DFT code, with steps from PET-MAD (96 atoms): 421 s on 8 vCPUs (Intel Xeon).", "PBEsol single points in our DFT code, with a search for lower electronic states (96 atoms): 86 s on 8 vCPUs (Intel Xeon).", "the phases, bands and saddle relaxed again in LDA, in our DFT code, with steps from PET-MAD (96 atoms): 463 s on 8 vCPUs (Intel Xeon).", "LDA single points in our DFT code, with a search for lower electronic states (96 atoms): 93 s on 8 vCPUs (Intel Xeon).", "HSE06 single points in our DFT code, with a search for lower electronic states (96 atoms): 25 s on one H100.", "r²SCAN+rVV10 single points in our DFT code, with a search for lower electronic states and Berry phases (96 atoms): 652 s on 8 vCPUs (AMD EPYC).", "r²SCAN single points in our DFT code, with a search for lower electronic states and Berry phases (96 atoms): 542 s on 8 vCPUs (Intel Xeon).", "PBEsol single points in our DFT code, with a search for lower electronic states and Berry phases (96 atoms): 302 s on 8 vCPUs (Intel Xeon).", "LDA single points in our DFT code, with a search for lower electronic states and Berry phases (96 atoms): 133 s on 8 vCPUs (Intel Xeon)."]}